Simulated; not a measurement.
{"material": "VPt on InAs(001)", "family": "metallic compounds on III–V and II–VI semiconductors", "design": {"semiconductor": "InAs", "face": "(001)", "contact": "VPt"}, "name": "VPt on InAs(001)", "semiconductor": "InAs", "semiconductor_face": "(001)", "contact": "VPt", "contact_structure": "relaxed from COD 1538690", "contact_space_group": "P4/mmm", "spin": "none, so any magnetic order is left out", "terminating_element": null, "segregated_element": null, "method": "Periodic cells of alternating semiconductor and contact, each with two interfaces and its own orientation of the contact, which takes the strain. The learned potential PET-MAD chose each cell's endings and arrangement. Our DFT code then relaxed all but the semiconductor's middle in r²SCAN (PAW, 480 eV). A barrier joins r²SCAN's Fermi level to the bulk's HSE06 band edges through the electrostatic potential in that middle, with spin–orbit coupling in the valence edge. It and the interface energy are means of the cell's two interfaces. The interface energy is against the bulk semiconductor and the strained contact, whose strain energy is the learned potential's, at the chemical potentials given, and against the pure element for any added atoms. A relaxation has settled once its forces are under 0.12 eV/Å and the next step promises under 0.03 eV, or once they are under 0.35 eV/Å and two steps have gained under 0.03 eV.", "check_against_measurements": {"summary": "This method failed its comparison with measurements on such contacts. Against 47 published barriers of cleanly laid contacts on III–V crystals, nearly all pure metals and two on an antimony-covered face, it was 0.30 eV off (root mean square), and 0.19 eV too low on average. The difference between two contacts on one crystal was 0.22 eV off, which is worse than the 0.17 eV of predicting none, though the difference between two semiconductors under one metal did beat that. These compounds, the ordered alloys and interface energies are unchecked. So these values are this method's, and aren't known to be a real contact's.", "properties": {}}, "notes": ["arsenic's chemical potential is against its layers as r²SCAN relaxed them, which lie much further apart than in grey arsenic", "every interface is clean and at 0 K; the search lets the outer 3 to 4 Å of each crystal mix, which for a reactive metal can take up most or all of the contact, as that may be only 11 Å thick", "the search is short and can miss the lowest arrangement, and the barriers have no image lowering or band bending", "the k-mesh is shifted to leave out the zone's centre, so states at a band's very edge aren't sampled; a negative barrier means that the Fermi level lies in the band, and its size is rough", "VASP supplied the band edges' small steps from the k-mesh to the true extrema, and the spin–orbit shift"], "caution": "Some of these results are doubtful; see the notes after them.", "electron_barrier_eV": -0.23, "hole_barrier_eV": 0.48, "hse06_band_gap_eV": 0.25, "interface_energy_J_per_m2": 0.89, "values_are": "means over the cells", "cells_without_a_result": 0, "barrier_standard_error_eV": 0.07, "barrier_standard_error_is": "from the 0.14 eV by which such a contact's cells usually scatter", "chemical_potentials_against_the_elements_eV": {"In": -0.39, "As": -0.39, "V": -0.62, "Pt": -0.62}, "cells": [{"contact_face": "(001)", "contact_strains_percent": [-0.2, -0.2], "area_angstrom2": 93.3, "formula": "As41In48Pt52V39", "electron_barrier_eV": -0.3, "hole_barrier_eV": 0.55, "interface_energy_J_per_m2": 0.83, "rough_electron_barriers_at_the_semiconductors_upper_and_lower_faces_from_the_field_in_its_middle_eV": [-0.36, -0.23], "k_mesh": [4, 4, 1], "largest_force_eV_per_angstrom": 0.076, "relaxation_settled": true, "thickest_mixed_layer_angstrom": 0.0, "contact_atoms": 91, "contact_atoms_over_3.6_angstrom_from_the_semiconductors": 64, "structure_from_the_learned_potential": {"lattice_angstrom": [[4.319, 8.638, 0.0], [-8.638, 4.319, 0.0], [1.987, 1.333, 40.97]], "species": ["V", "V", "V", "V", "V", "V", "V", "V", "V", "V", "V", "V", "V", "Pt", "Pt", "Pt", "Pt", "Pt", "Pt", "Pt", "Pt", "Pt", "Pt", "Pt", "Pt", "Pt", "As", "In", "In", "In", "In", "In", "In", "As", "As", "As", "As", "As", "In", "In", "In", "In", "In", "As", "As", "As", "As", "As", "In", "In", "In", "In", "In", "As", "As", "As", "As", "As", "In", "In", "In", "In", "In", "As", "As", "As", "As", "As", "In", "In", "In", "In", "In", "As", "As", "As", "As", "As", "In", "In", "In", "In", "In", "As", "As", "As", "As", "As", "In", "In", "In", "In", "In", "As", "As", "As", "As", "As", "In", "In", "In", "In", "In", "As", "As", "As", "As", "As", "In", "In", "In", "In", "In", "In", "In", "Pt", "Pt", "Pt", "Pt", "Pt", "Pt", "Pt", "Pt", "Pt", "Pt", "Pt", "Pt", "Pt", "V", "V", "V", "V", "V", "V", "V", "V", "V", "V", "V", "V", "V", "Pt", "Pt", "Pt", "Pt", "Pt", "Pt", "Pt", "Pt", "Pt", "Pt", "Pt", "Pt", "Pt", "V", "V", "V", "V", "V", "V", "V", "V", "V", "V", "V", "V", "V", "Pt", "Pt", "Pt", "Pt", "Pt", "Pt", "Pt", "Pt", "Pt", "Pt", "Pt", "Pt", "Pt"], "cartesian_positions_angstrom": [[0.002, 8.64, -15.864], [-2.354, 5.655, -15.85], [-1.962, 2.988, -15.848], [-3.03, 10.974, -15.834], [-4.962, 5.332, -15.834], [3.033, 6.301, -15.834], [-4.633, 2.628, -15.829], [-7.685, 4.963, -15.828], [0.646, 3.314, -15.831], [0.316, 6.014, -15.829], [-5.27, 7.998, -15.825], [2.672, 8.968, -15.786], [-2.673, 8.313, -15.784], [-6.477, 6.479, -14.06], [-3.477, 4.136, -14.037], [-6.138, 3.818, -14.016], [-0.839, 4.507, -14.036], [1.823, 4.823, -14.009], [1.498, 7.458, -13.962], [-1.495, 9.822, -13.96], [-1.159, 7.13, -13.937], [-3.157, 1.512, -13.938], [-3.807, 6.777, -13.907], [-4.481, 12.124, -13.87], [-0.51, 1.865, -13.907], [-4.153, 9.478, -13.861], [-0.0, 8.641, -12.34], [-7.572, 5.28, -11.912], [-5.38, 7.661, -11.909], [2.697, 6.677, -11.636], [-2.392, 6.383, -11.603], [-2.706, 10.57, -11.626], [-1.926, 2.22, -11.594], [-2.161, 4.306, -10.022], [-2.228, 8.519, -9.933], [2.232, 8.725, -9.93], [-6.581, 3.998, -9.895], [2.265, 4.621, -9.892], [-0.002, 8.633, -8.478], [-4.31, 4.279, -8.456], [-0.014, 4.349, -8.457], [4.285, 8.622, -8.304], [-4.281, 8.642, -8.303], [-0.005, 10.777, -6.904], [-4.333, 6.423, -6.893], [-4.318, 10.792, -6.805], [0.015, 2.203, -6.894], [0.006, 6.49, -6.904], [2.16, 6.478, -5.344], [-2.16, 2.16, -5.344], [-2.16, 6.478, -5.344], [-2.16, 10.797, -5.344], [-6.478, 6.478, -5.344], [2.16, 8.638, -3.818], [-2.16, 4.319, -3.818], [-2.16, 8.638, -3.818], [-6.478, 4.319, -3.818], [2.16, 4.319, -3.818], [-4.319, 8.638, -2.29], [0.0, 0.0, -2.29], [0.0, 4.319, -2.29], [0.0, 8.638, -2.29], [-4.319, 4.319, -2.29], [-4.319, 10.797, -0.764], [0.0, 2.16, -0.764], [0.0, 6.478, -0.764], [-4.319, 2.16, -0.764], [-4.319, 6.478, -0.764], [-2.16, 6.478, 0.764], [-2.16, 10.797, 0.764], [-6.478, 6.478, 0.764], [2.16, 6.478, 0.764], [-2.16, 2.16, 0.764], [-2.16, 8.638, 2.29], [-6.478, 4.319, 2.29], [2.16, 4.319, 2.29], [2.16, 8.638, 2.29], [-2.16, 4.319, 2.29], [0.0, 4.319, 3.818], [0.0, 8.638, 3.818], [-4.319, 4.319, 3.818], [-4.319, 8.638, 3.818], [4.319, 8.638, 3.818], [0.0, 6.478, 5.344], [-4.319, 2.16, 5.344], [-4.319, 6.478, 5.344], [-4.319, 10.797, 5.344], [0.0, 2.16, 5.344], [-6.47, 6.477, 6.874], [2.166, 6.454, 6.835], [-2.168, 2.196, 6.836], [-2.17, 6.492, 6.874], [-2.16, 10.804, 6.869], [2.158, 8.643, 8.298], [-2.167, 4.32, 8.417], [-6.469, 8.649, 8.416], [-6.448, 4.316, 8.438], [-2.19, 8.652, 8.437], [-0.042, 0.079, 9.835], [0.039, 8.575, 9.835], [0.001, 4.335, 9.917], [-4.298, 4.304, 9.981], [-4.341, 8.676, 9.983], [-4.012, 2.031, 11.422], [-4.639, 10.945, 11.425], [-4.328, 6.488, 11.494], [0.11, 2.18, 11.533], [-0.128, 6.48, 11.545], [-6.294, 6.281, 13.201], [1.993, 7.06, 13.218], [-2.004, 1.608, 13.214], [-2.374, 6.696, 13.213], [-1.003, 9.684, 13.427], [-3.32, 11.923, 13.428], [-0.006, 4.334, 13.473], [0.829, 8.49, 15.391], [3.484, 8.814, 15.39], [-6.786, 4.842, 15.442], [-1.855, 8.144, 15.446], [-7.143, 7.499, 15.504], [-1.5, 5.486, 15.512], [-3.823, 2.515, 15.526], [-1.182, 2.839, 15.529], [1.177, 5.828, 15.53], [-4.139, 5.17, 15.539], [-4.821, 10.47, 15.526], [-4.504, 7.813, 15.537], [-2.162, 10.811, 15.584], [0.325, 1.646, 17.327], [-0.333, 7.019, 17.328], [2.324, 7.349, 17.34], [-2.332, 1.316, 17.342], [-5.664, 6.312, 17.352], [-0.644, 9.612, 17.356], [-2.984, 6.672, 17.353], [-3.682, 12.009, 17.353], [-3.314, 9.293, 17.359], [-5.332, 3.688, 17.358], [-2.657, 4.013, 17.365], [-5.988, 8.965, 17.364], [-0.002, 4.328, 17.399], [-1.166, 2.832, 19.296], [-1.497, 5.496, 19.3], [-6.815, 4.828, 19.306], [-7.145, 7.483, 19.303], [1.162, 5.828, 19.292], [0.83, 8.482, 19.297], [-3.822, 2.503, 19.292], [-4.156, 5.161, 19.299], [-4.486, 7.818, 19.302], [-4.821, 10.476, 19.29], [3.485, 8.815, 19.297], [-1.827, 8.151, 19.309], [-2.162, 10.808, 19.294], [-0.006, 4.332, 21.243], [-0.331, 6.979, 21.245], [-5.642, 6.319, 21.252], [-5.984, 8.984, 21.246], [2.327, 7.315, 21.25], [-2.334, 1.339, 21.247], [-2.665, 3.992, 21.248], [-3.0, 6.648, 21.253], [-3.34, 9.316, 21.246], [-3.664, 11.959, 21.246], [0.322, 1.668, 21.247], [-0.665, 9.652, 21.244], [-5.315, 3.666, 21.246], [-1.164, 2.831, 23.197], [-1.5, 5.489, 23.194], [-6.817, 4.826, 23.197], [-7.146, 7.481, 23.19], [1.161, 5.824, 23.194], [0.824, 8.483, 23.197], [-3.826, 2.501, 23.204], [-4.157, 5.157, 23.209], [-4.488, 7.816, 23.205], [-4.82, 10.475, 23.209], [3.487, 8.812, 23.203], [-1.831, 8.152, 23.187], [-2.16, 10.806, 23.197]]}, "structure_relaxed_in_r2scan": {"lattice_angstrom": [[4.319, 8.638, 0.0], [-8.638, 4.319, 0.0], [1.991, 1.343, 40.925]], "species": ["V", "V", "V", "V", "V", "V", "V", "V", "V", "V", "V", "V", "V", "Pt", "Pt", "Pt", "Pt", "Pt", "Pt", "Pt", "Pt", "Pt", "Pt", "Pt", "Pt", "Pt", "As", "In", "In", "In", "In", "In", "In", "As", "As", "As", "As", "As", "In", "In", "In", "In", "In", "As", "As", "As", "As", "As", "In", "In", "In", "In", "In", "As", "As", "As", "As", "As", "In", "In", "In", "In", "In", "As", "As", "As", "As", "As", "In", "In", "In", "In", "In", "As", "As", "As", "As", "As", "In", "In", "In", "In", "In", "As", "As", "As", "As", "As", "In", "In", "In", "In", "In", "As", "As", "As", "As", "As", "In", "In", "In", "In", "In", "As", "As", "As", "As", "As", "In", "In", "In", "In", "In", "In", "In", "Pt", "Pt", "Pt", "Pt", "Pt", "Pt", "Pt", "Pt", "Pt", "Pt", "Pt", "Pt", "Pt", "V", "V", "V", "V", "V", "V", "V", "V", "V", "V", "V", "V", "V", "Pt", "Pt", "Pt", "Pt", "Pt", "Pt", "Pt", "Pt", "Pt", "Pt", "Pt", "Pt", "Pt", "V", "V", "V", "V", "V", "V", "V", "V", "V", "V", "V", "V", "V", "Pt", "Pt", "Pt", "Pt", "Pt", "Pt", "Pt", "Pt", "Pt", "Pt", "Pt", "Pt", "Pt"], "cartesian_positions_angstrom": [[0.003, 8.635, -15.833], [-2.339, 5.644, -15.824], [-1.972, 2.989, -15.824], [-3.021, 10.976, -15.809], [-4.957, 5.32, -15.812], [3.023, 6.293, -15.81], [-4.626, 2.639, -15.814], [-7.685, 4.956, -15.8], [0.643, 3.315, -15.808], [0.313, 5.995, -15.815], [-5.265, 7.996, -15.798], [2.675, 8.981, -15.772], [-2.673, 8.295, -15.771], [-6.476, 6.476, -14.077], [-3.48, 4.132, -14.021], [-6.136, 3.814, -13.988], [-0.835, 4.502, -14.019], [1.822, 4.821, -13.986], [1.503, 7.452, -14.003], [-1.498, 9.822, -14.002], [-1.154, 7.123, -13.964], [-3.16, 1.512, -13.964], [-3.799, 6.765, -13.957], [-4.482, 12.127, -13.908], [-0.515, 1.87, -13.954], [-4.151, 9.466, -13.906], [0.001, 8.638, -12.332], [-7.587, 5.313, -11.917], [-5.363, 7.628, -11.914], [2.7, 6.685, -11.659], [-2.404, 6.443, -11.6], [-2.7, 10.559, -11.65], [-1.91, 2.165, -11.594], [-2.157, 4.306, -10.054], [-2.215, 8.544, -9.896], [2.22, 8.7, -9.899], [-6.557, 3.991, -9.919], [2.243, 4.626, -9.914], [0.002, 8.63, -8.444], [-4.307, 4.285, -8.477], [-0.01, 4.338, -8.476], [4.302, 8.611, -8.323], [-4.297, 8.65, -8.32], [0.001, 10.791, -6.888], [-4.336, 6.43, -6.889], [-4.318, 10.792, -6.799], [0.017, 2.194, -6.89], [-0.0, 6.472, -6.888], [2.16, 6.478, -5.344], [-2.16, 2.16, -5.344], [-2.16, 6.478, -5.344], [-2.16, 10.797, -5.344], [-6.478, 6.478, -5.344], [2.16, 8.638, -3.818], [-2.16, 4.319, -3.818], [-2.16, 8.638, -3.818], [-6.478, 4.319, -3.818], [2.16, 4.319, -3.818], [-4.319, 8.638, -2.29], [0.0, 0.0, -2.29], [0.0, 4.319, -2.29], [0.0, 8.638, -2.29], [-4.319, 4.319, -2.29], [-4.319, 10.797, -0.764], [0.0, 2.16, -0.764], [0.0, 6.478, -0.764], [-4.319, 2.16, -0.764], [-4.319, 6.478, -0.764], [-2.16, 6.478, 0.764], [-2.16, 10.797, 0.764], [-6.478, 6.478, 0.764], [2.16, 6.478, 0.764], [-2.16, 2.16, 0.764], [-2.16, 8.638, 2.29], [-6.478, 4.319, 2.29], [2.16, 4.319, 2.29], [2.16, 8.638, 2.29], [-2.16, 4.319, 2.29], [0.0, 4.319, 3.818], [0.0, 8.638, 3.818], [-4.319, 4.319, 3.818], [-4.319, 8.638, 3.818], [4.319, 8.638, 3.818], [0.0, 6.478, 5.344], [-4.319, 2.16, 5.344], [-4.319, 6.478, 5.344], [-4.319, 10.797, 5.344], [0.0, 2.16, 5.344], [-6.47, 6.468, 6.89], [2.167, 6.448, 6.851], [-2.166, 2.199, 6.851], [-2.168, 6.499, 6.889], [-2.16, 10.803, 6.884], [2.16, 8.643, 8.295], [-2.183, 4.332, 8.412], [-6.452, 8.636, 8.413], [-6.452, 4.308, 8.444], [-2.186, 8.66, 8.443], [-0.051, 0.052, 9.861], [0.052, 8.606, 9.858], [0.001, 4.329, 9.904], [-4.304, 4.315, 10.021], [-4.332, 8.66, 10.024], [-3.999, 2.059, 11.457], [-4.64, 10.919, 11.461], [-4.32, 6.487, 11.562], [0.08, 2.173, 11.478], [-0.086, 6.489, 11.478], [-6.39, 6.282, 13.19], [1.984, 7.036, 13.247], [-1.991, 1.625, 13.251], [-2.254, 6.698, 13.192], [-1.029, 9.672, 13.447], [-3.286, 11.945, 13.446], [-0.0, 4.33, 13.538], [0.823, 8.492, 15.45], [3.495, 8.807, 15.45], [-6.778, 4.843, 15.509], [-1.863, 8.135, 15.509], [-7.121, 7.494, 15.541], [-1.518, 5.483, 15.534], [-3.82, 2.518, 15.528], [-1.182, 2.821, 15.578], [1.184, 5.837, 15.572], [-4.144, 5.164, 15.558], [-4.817, 10.459, 15.522], [-4.496, 7.815, 15.566], [-2.159, 10.808, 15.608], [0.344, 1.652, 17.329], [-0.344, 7.004, 17.326], [2.334, 7.34, 17.336], [-2.338, 1.315, 17.339], [-5.658, 6.316, 17.358], [-0.642, 9.61, 17.351], [-2.981, 6.655, 17.355], [-3.679, 12.003, 17.349], [-3.308, 9.295, 17.358], [-5.329, 3.688, 17.358], [-2.649, 4.014, 17.369], [-5.99, 8.97, 17.371], [0.0, 4.334, 17.383], [-1.165, 2.83, 19.3], [-1.494, 5.495, 19.309], [-6.813, 4.829, 19.306], [-7.145, 7.483, 19.308], [1.164, 5.828, 19.297], [0.832, 8.482, 19.295], [-3.82, 2.496, 19.283], [-4.153, 5.161, 19.303], [-4.487, 7.819, 19.303], [-4.816, 10.481, 19.281], [3.486, 8.818, 19.294], [-1.827, 8.15, 19.304], [-2.159, 10.808, 19.301], [-0.003, 4.334, 21.233], [-0.326, 6.989, 21.236], [-5.639, 6.32, 21.238], [-5.981, 8.995, 21.232], [2.338, 7.314, 21.239], [-2.33, 1.339, 21.229], [-2.671, 3.998, 21.236], [-2.992, 6.645, 21.24], [-3.335, 9.317, 21.231], [-3.66, 11.962, 21.236], [0.335, 1.665, 21.234], [-0.667, 9.652, 21.23], [-5.31, 3.673, 21.234], [-1.161, 2.831, 23.164], [-1.496, 5.49, 23.167], [-6.816, 4.827, 23.181], [-7.144, 7.486, 23.165], [1.163, 5.827, 23.167], [0.829, 8.488, 23.164], [-3.824, 2.502, 23.174], [-4.161, 5.162, 23.195], [-4.485, 7.819, 23.173], [-4.809, 10.476, 23.192], [3.49, 8.816, 23.175], [-1.826, 8.154, 23.167], [-2.157, 10.809, 23.176]]}}, {"contact_face": "(001)", "contact_strains_percent": [1.7, 1.7], "area_angstrom2": 37.3, "formula": "As15In14Pt18V15", "electron_barrier_eV": -0.1, "hole_barrier_eV": 0.35, "interface_energy_J_per_m2": 0.67, "rough_electron_barriers_at_the_semiconductors_upper_and_lower_faces_from_the_field_in_its_middle_eV": [-0.21, 0.01], "k_mesh": [4, 4, 1], "largest_force_eV_per_angstrom": 0.1, "relaxation_settled": true, "thickest_mixed_layer_angstrom": 0.1, "contact_atoms": 33, "contact_atoms_over_3.6_angstrom_from_the_semiconductors": 19, "structure_from_the_learned_potential": {"lattice_angstrom": [[4.319, 4.319, 0.0], [-4.319, 4.319, 0.0], [2.06, 1.819, 34.412]], "species": ["V", "V", "V", "V", "V", "Pt", "Pt", "Pt", "Pt", "Pt", "As", "In", "In", "As", "As", "In", "In", "As", "As", "In", "In", "As", "As", "In", "In", "As", "As", "In", "In", "As", "As", "In", "In", "As", "As", "In", "In", "Pt", "As", "As", "Pt", "Pt", "V", "V", "V", "V", "V", "Pt", "Pt", "Pt", "Pt", "Pt", "V", "V", "V", "V", "V", "Pt", "Pt", "Pt", "Pt", "Pt"], "cartesian_positions_angstrom": [[-2.066, 4.674, -12.657], [0.516, 3.864, -12.644], [-1.274, 7.287, -12.644], [-0.357, 1.171, -12.638], [1.44, 6.384, -12.632], [-3.804, 3.795, -10.851], [-0.355, 5.559, -10.839], [1.36, 2.083, -10.832], [-1.199, 2.958, -10.818], [2.244, 4.669, -10.706], [-2.135, 4.686, -9.201], [0.63, 4.206, -8.463], [3.73, 4.244, -8.335], [-0.002, 2.123, -6.892], [0.009, 6.397, -6.89], [-2.16, 2.16, -5.344], [2.16, 2.16, -5.344], [-2.16, 4.319, -3.818], [2.16, 4.319, -3.818], [4.319, 4.319, -2.29], [0.0, 4.319, -2.29], [0.0, 2.16, -0.764], [0.0, 6.478, -0.764], [-2.16, 2.16, 0.764], [2.16, 2.16, 0.764], [-2.16, 4.319, 2.29], [2.16, 4.319, 2.29], [4.319, 4.319, 3.818], [0.0, 4.319, 3.818], [0.0, 2.16, 5.344], [0.0, 6.478, 5.344], [2.133, 6.494, 6.863], [-2.134, 6.478, 6.863], [2.157, 4.325, 8.396], [-2.165, 4.326, 8.432], [0.011, 3.884, 9.899], [-0.021, 0.454, 9.906], [-0.008, 2.174, 12.04], [-2.604, 2.814, 12.112], [-1.732, 5.853, 12.116], [0.804, 4.798, 12.356], [3.486, 3.876, 12.365], [-0.986, 3.874, 14.018], [-3.362, 4.803, 14.021], [2.616, 5.673, 14.106], [1.67, 3.004, 14.109], [-0.009, 6.497, 14.191], [3.446, 3.918, 16.003], [-1.738, 5.633, 16.033], [-2.605, 3.044, 16.033], [0.848, 4.758, 16.001], [-0.012, 2.178, 16.01], [1.725, 3.042, 17.932], [-3.48, 4.766, 17.938], [-0.014, 6.496, 17.942], [-0.87, 3.908, 17.937], [2.562, 5.632, 17.932], [3.436, 3.907, 19.855], [-1.743, 5.631, 19.858], [-2.605, 3.049, 19.861], [0.853, 4.77, 19.857], [-0.015, 2.18, 19.843]]}, "structure_relaxed_in_r2scan": {"lattice_angstrom": [[4.319, 4.319, 0.0], [-4.319, 4.319, 0.0], [2.066, 1.813, 34.407]], "species": ["V", "V", "V", "V", "V", "Pt", "Pt", "Pt", "Pt", "Pt", "As", "In", "In", "As", "As", "In", "In", "As", "As", "In", "In", "As", "As", "In", "In", "As", "As", "In", "In", "As", "As", "In", "In", "As", "As", "In", "In", "Pt", "As", "As", "Pt", "Pt", "V", "V", "V", "V", "V", "Pt", "Pt", "Pt", "Pt", "Pt", "V", "V", "V", "V", "V", "Pt", "Pt", "Pt", "Pt", "Pt"], "cartesian_positions_angstrom": [[-2.065, 4.677, -12.693], [0.524, 3.866, -12.655], [-1.268, 7.32, -12.653], [-0.392, 1.182, -12.643], [1.444, 6.362, -12.63], [-3.806, 3.786, -10.88], [-0.362, 5.578, -10.868], [1.351, 2.073, -10.886], [-1.19, 2.977, -10.832], [2.23, 4.668, -10.704], [-2.144, 4.707, -9.201], [0.589, 4.222, -8.469], [3.77, 4.245, -8.342], [-0.003, 2.132, -6.882], [0.009, 6.391, -6.875], [-2.16, 2.16, -5.344], [2.16, 2.16, -5.344], [-2.16, 4.319, -3.818], [2.16, 4.319, -3.818], [4.319, 4.319, -2.29], [0.0, 4.319, -2.29], [0.0, 2.16, -0.764], [0.0, 6.478, -0.764], [-2.16, 2.16, 0.764], [2.16, 2.16, 0.764], [-2.16, 4.319, 2.29], [2.16, 4.319, 2.29], [4.319, 4.319, 3.818], [0.0, 4.319, 3.818], [0.0, 2.16, 5.344], [0.0, 6.478, 5.344], [2.132, 6.517, 6.865], [-2.133, 6.449, 6.865], [2.156, 4.323, 8.346], [-2.167, 4.325, 8.471], [0.053, 3.828, 9.895], [-0.066, 0.512, 9.898], [-0.012, 2.176, 12.128], [-2.679, 2.887, 12.22], [-1.664, 5.788, 12.216], [0.821, 4.785, 12.344], [3.473, 3.887, 12.346], [-0.954, 3.865, 14.027], [-3.393, 4.807, 14.03], [2.613, 5.649, 14.09], [1.677, 3.022, 14.088], [-0.014, 6.496, 14.169], [3.444, 3.914, 15.985], [-1.74, 5.628, 16.011], [-2.606, 3.044, 16.012], [0.849, 4.758, 15.985], [-0.014, 2.176, 15.961], [1.715, 3.036, 17.913], [-3.48, 4.774, 17.912], [-0.014, 6.497, 17.922], [-0.87, 3.898, 17.911], [2.574, 5.636, 17.911], [3.436, 3.902, 19.841], [-1.738, 5.628, 19.838], [-2.608, 3.046, 19.84], [0.856, 4.77, 19.842], [-0.016, 2.176, 19.819]]}}, {"contact_face": "(001)", "contact_strains_percent": [-0.2, -0.2], "area_angstrom2": 93.3, "formula": "As38In42Pt52V39", "electron_barrier_eV": -0.24, "hole_barrier_eV": 0.49, "interface_energy_J_per_m2": 0.85, "k_mesh": [4, 4, 1], "largest_force_eV_per_angstrom": 0.076, "relaxation_settled": true, "thickest_mixed_layer_angstrom": 0.0, "contact_atoms": 91, "contact_atoms_over_3.6_angstrom_from_the_semiconductors": 64, "structure_from_the_learned_potential": {"lattice_angstrom": [[4.319, 8.638, 0.0], [-8.638, 4.319, 0.0], [1.322, 3.324, 37.829]], "species": ["V", "V", "V", "V", "V", "V", "V", "V", "V", "V", "V", "V", "V", "Pt", "Pt", "Pt", "Pt", "Pt", "Pt", "Pt", "Pt", "Pt", "Pt", "Pt", "Pt", "Pt", "As", "As", "In", "In", "In", "In", "In", "In", "As", "As", "As", "As", "As", "In", "In", "In", "In", "In", "As", "As", "As", "As", "As", "In", "In", "In", "In", "In", "As", "As", "As", "As", "As", "In", "In", "In", "In", "In", "As", "As", "As", "As", "As", "In", "In", "In", "In", "In", "As", "As", "As", "As", "As", "In", "In", "In", "In", "In", "As", "As", "As", "As", "As", "In", "In", "In", "In", "In", "As", "As", "As", "As", "As", "In", "In", "In", "In", "In", "In", "As", "Pt", "Pt", "Pt", "Pt", "Pt", "Pt", "Pt", "Pt", "Pt", "Pt", "Pt", "Pt", "Pt", "V", "V", "V", "V", "V", "V", "V", "V", "V", "V", "V", "V", "V", "Pt", "Pt", "Pt", "Pt", "Pt", "Pt", "Pt", "Pt", "Pt", "Pt", "Pt", "Pt", "Pt", "V", "V", "V", "V", "V", "V", "V", "V", "V", "V", "V", "V", "V", "Pt", "Pt", "Pt", "Pt", "Pt", "Pt", "Pt", "Pt", "Pt", "Pt", "Pt", "Pt", "Pt"], "cartesian_positions_angstrom": [[0.37, 10.537, -15.918], [-0.614, 6.866, -15.905], [-3.298, 11.549, -15.88], [-2.95, 5.589, -15.868], [-1.609, 3.203, -15.865], [-5.569, 10.192, -15.865], [-0.272, 0.926, -15.852], [1.69, 8.205, -15.848], [0.717, 4.524, -15.833], [-5.262, 4.27, -15.83], [-1.969, 9.22, -15.831], [-4.291, 7.896, -15.821], [-6.591, 6.565, -15.799], [-1.452, 11.055, -14.031], [-3.441, 3.724, -14.026], [-2.415, 7.392, -14.017], [-2.132, 1.401, -14.024], [-1.111, 5.056, -14.012], [3.528, 7.727, -14.018], [-7.099, 4.711, -14.013], [1.213, 6.379, -14.013], [-6.11, 8.4, -13.961], [-0.121, 8.715, -13.949], [0.191, 2.716, -13.886], [-3.781, 9.753, -13.883], [-4.772, 6.067, -13.819], [0.29, 10.573, -12.314], [-0.488, 6.891, -12.266], [-2.941, 5.243, -11.849], [-4.01, 7.994, -11.817], [-6.785, 6.466, -11.72], [2.574, 6.39, -11.649], [-2.66, 11.077, -11.58], [-1.224, 1.938, -11.478], [-6.388, 8.605, -10.013], [2.333, 8.49, -9.994], [-6.512, 4.453, -9.953], [-2.303, 8.899, -9.946], [-2.094, 3.93, -9.807], [0.041, 8.626, -8.589], [-4.342, 4.22, -8.396], [0.083, 4.397, -8.404], [-8.598, 4.334, -8.324], [-4.325, 8.659, -8.288], [-0.017, 10.709, -6.9], [-4.312, 6.425, -6.892], [-4.324, 10.824, -6.811], [0.011, 2.212, -6.878], [0.01, 6.543, -6.919], [2.16, 6.478, -5.344], [-2.16, 2.16, -5.344], [-2.16, 6.478, -5.344], [-2.16, 10.797, -5.344], [-6.478, 6.478, -5.344], [2.16, 8.638, -3.818], [-2.16, 4.319, -3.818], [-2.16, 8.638, -3.818], [-6.478, 4.319, -3.818], [2.16, 4.319, -3.818], [-4.319, 8.638, -2.29], [0.0, 0.0, -2.29], [0.0, 4.319, -2.29], [0.0, 8.638, -2.29], [-4.319, 4.319, -2.29], [-4.319, 10.797, -0.764], [0.0, 2.16, -0.764], [0.0, 6.478, -0.764], [-4.319, 2.16, -0.764], [-4.319, 6.478, -0.764], [-2.16, 6.478, 0.764], [-2.16, 10.797, 0.764], [-6.478, 6.478, 0.764], [2.16, 6.478, 0.764], [-2.16, 2.16, 0.764], [-2.16, 8.638, 2.29], [-6.478, 4.319, 2.29], [2.16, 4.319, 2.29], [2.16, 8.638, 2.29], [-2.16, 4.319, 2.29], [0.0, 4.319, 3.818], [0.0, 8.638, 3.818], [-4.319, 4.319, 3.818], [-4.319, 8.638, 3.818], [4.319, 8.638, 3.818], [0.0, 6.478, 5.344], [-4.319, 2.16, 5.344], [-4.319, 6.478, 5.344], [-4.319, 10.797, 5.344], [0.0, 2.16, 5.344], [-6.48, 6.539, 6.839], [2.166, 6.454, 6.952], [-2.16, 2.201, 6.816], [-2.148, 6.471, 6.894], [-2.177, 10.805, 6.802], [-2.172, 4.28, 8.424], [2.196, 8.752, 8.415], [-6.316, 8.558, 8.516], [-6.54, 4.318, 8.435], [-2.156, 8.702, 8.468], [0.076, 3.789, 9.865], [0.097, 9.462, 9.892], [-4.37, 4.206, 10.027], [-4.181, 7.692, 10.138], [-0.126, 0.682, 10.124], [-3.042, 10.888, 10.214], [-0.264, 6.578, 10.686], [-1.082, 10.721, 12.174], [0.516, 2.409, 12.242], [-4.446, 5.765, 12.254], [-6.763, 4.415, 12.29], [-2.123, 7.065, 12.302], [-4.78, 11.706, 12.305], [-0.798, 4.736, 12.349], [1.548, 6.06, 12.361], [-3.1, 3.409, 12.372], [0.222, 8.386, 12.372], [-3.465, 9.358, 12.382], [-1.809, 1.074, 12.397], [-5.799, 8.072, 12.4], [-4.95, 3.924, 14.148], [-2.898, 11.233, 14.153], [-6.297, 6.214, 14.161], [0.061, 0.571, 14.164], [-1.605, 8.908, 14.167], [-2.643, 5.251, 14.172], [0.997, 4.215, 14.184], [2.04, 7.87, 14.19], [-1.272, 2.885, 14.204], [-0.308, 6.557, 14.214], [0.686, 10.242, 14.213], [-3.976, 7.556, 14.222], [-5.252, 9.88, 14.224], [-4.771, 11.711, 16.123], [-1.786, 1.076, 16.127], [0.206, 8.389, 16.137], [-1.123, 10.717, 16.128], [-6.769, 4.402, 16.119], [0.539, 2.405, 16.132], [-0.793, 4.733, 16.136], [-3.118, 3.409, 16.128], [-4.448, 5.731, 16.131], [-5.779, 8.054, 16.131], [1.536, 6.062, 16.132], [-2.121, 7.062, 16.131], [-3.444, 9.388, 16.128], [0.042, 0.573, 18.08], [-1.294, 2.897, 18.078], [0.703, 10.212, 18.077], [-4.951, 3.902, 18.078], [-6.28, 6.229, 18.081], [1.039, 4.229, 18.08], [-0.293, 6.557, 18.082], [-2.624, 5.235, 18.074], [-3.957, 7.564, 18.082], [-5.275, 9.88, 18.079], [2.04, 7.884, 18.078], [-1.626, 8.891, 18.08], [-2.96, 11.213, 18.08], [-4.779, 11.707, 20.043], [-1.785, 1.075, 20.028], [0.206, 8.384, 20.028], [-1.126, 10.716, 20.029], [-6.771, 4.4, 20.034], [0.536, 2.409, 20.034], [-0.791, 4.731, 20.022], [-3.12, 3.403, 20.018], [-4.449, 5.732, 20.028], [-5.772, 8.06, 20.04], [1.537, 6.061, 20.032], [-2.122, 7.063, 20.023], [-3.45, 9.389, 20.043]]}, "structure_relaxed_in_r2scan": {"lattice_angstrom": [[4.319, 8.638, 0.0], [-8.638, 4.319, 0.0], [1.325, 3.339, 37.794]], "species": ["V", "V", "V", "V", "V", "V", "V", "V", "V", "V", "V", "V", "V", "Pt", "Pt", "Pt", "Pt", "Pt", "Pt", "Pt", "Pt", "Pt", "Pt", "Pt", "Pt", "Pt", "As", "As", "In", "In", "In", "In", "In", "In", "As", "As", "As", "As", "As", "In", "In", "In", "In", "In", "As", "As", "As", "As", "As", "In", "In", "In", "In", "In", "As", "As", "As", "As", "As", "In", "In", "In", "In", "In", "As", "As", "As", "As", "As", "In", "In", "In", "In", "In", "As", "As", "As", "As", "As", "In", "In", "In", "In", "In", "As", "As", "As", "As", "As", "In", "In", "In", "In", "In", "As", "As", "As", "As", "As", "In", "In", "In", "In", "In", "In", "As", "Pt", "Pt", "Pt", "Pt", "Pt", "Pt", "Pt", "Pt", "Pt", "Pt", "Pt", "Pt", "Pt", "V", "V", "V", "V", "V", "V", "V", "V", "V", "V", "V", "V", "V", "Pt", "Pt", "Pt", "Pt", "Pt", "Pt", "Pt", "Pt", "Pt", "Pt", "Pt", "Pt", "Pt", "V", "V", "V", "V", "V", "V", "V", "V", "V", "V", "V", "V", "V", "Pt", "Pt", "Pt", "Pt", "Pt", "Pt", "Pt", "Pt", "Pt", "Pt", "Pt", "Pt", "Pt"], "cartesian_positions_angstrom": [[0.367, 10.524, -15.904], [-0.613, 6.865, -15.892], [-3.298, 11.527, -15.861], [-2.945, 5.562, -15.854], [-1.608, 3.203, -15.839], [-5.584, 10.195, -15.85], [-0.289, 0.908, -15.837], [1.697, 8.203, -15.828], [0.706, 4.516, -15.804], [-5.265, 4.25, -15.815], [-1.969, 9.201, -15.812], [-4.281, 7.891, -15.822], [-6.6, 6.55, -15.795], [-1.45, 11.042, -14.054], [-3.442, 3.707, -14.057], [-2.421, 7.377, -14.057], [-2.133, 1.389, -14.047], [-1.112, 5.051, -14.018], [3.527, 7.717, -14.022], [-7.107, 4.696, -14.015], [1.214, 6.366, -14.019], [-6.109, 8.376, -13.986], [-0.119, 8.7, -13.972], [0.196, 2.703, -13.918], [-3.787, 9.735, -13.92], [-4.781, 6.051, -13.896], [0.278, 10.564, -12.292], [-0.497, 6.87, -12.259], [-2.967, 5.205, -11.881], [-3.946, 7.985, -11.832], [-6.733, 6.485, -11.738], [2.601, 6.42, -11.654], [-2.667, 11.059, -11.588], [-1.213, 1.966, -11.504], [-6.406, 8.63, -10.015], [2.326, 8.515, -9.989], [-6.512, 4.461, -9.965], [-2.274, 8.91, -9.922], [-2.107, 3.946, -9.806], [0.043, 8.637, -8.576], [-4.35, 4.219, -8.399], [0.082, 4.411, -8.409], [-8.603, 4.332, -8.332], [-4.323, 8.666, -8.308], [-0.015, 10.716, -6.88], [-4.315, 6.432, -6.891], [-4.324, 10.823, -6.807], [0.01, 2.216, -6.872], [0.008, 6.552, -6.897], [2.16, 6.478, -5.344], [-2.16, 2.16, -5.344], [-2.16, 6.478, -5.344], [-2.16, 10.797, -5.344], [-6.478, 6.478, -5.344], [2.16, 8.638, -3.818], [-2.16, 4.319, -3.818], [-2.16, 8.638, -3.818], [-6.478, 4.319, -3.818], [2.16, 4.319, -3.818], [-4.319, 8.638, -2.29], [0.0, 0.0, -2.29], [0.0, 4.319, -2.29], [0.0, 8.638, -2.29], [-4.319, 4.319, -2.29], [-4.319, 10.797, -0.764], [0.0, 2.16, -0.764], [0.0, 6.478, -0.764], [-4.319, 2.16, -0.764], [-4.319, 6.478, -0.764], [-2.16, 6.478, 0.764], [-2.16, 10.797, 0.764], [-6.478, 6.478, 0.764], [2.16, 6.478, 0.764], [-2.16, 2.16, 0.764], [-2.16, 8.638, 2.29], [-6.478, 4.319, 2.29], [2.16, 4.319, 2.29], [2.16, 8.638, 2.29], [-2.16, 4.319, 2.29], [0.0, 4.319, 3.818], [0.0, 8.638, 3.818], [-4.319, 4.319, 3.818], [-4.319, 8.638, 3.818], [4.319, 8.638, 3.818], [0.0, 6.478, 5.344], [-4.319, 2.16, 5.344], [-4.319, 6.478, 5.344], [-4.319, 10.797, 5.344], [0.0, 2.16, 5.344], [-6.475, 6.556, 6.872], [2.166, 6.454, 6.972], [-2.161, 2.179, 6.833], [-2.141, 6.446, 6.89], [-2.181, 10.795, 6.828], [-2.152, 4.264, 8.422], [2.188, 8.746, 8.442], [-6.284, 8.579, 8.558], [-6.522, 4.327, 8.437], [-2.146, 8.658, 8.42], [0.095, 3.787, 9.886], [0.04, 9.433, 9.907], [-4.341, 4.239, 10.029], [-4.12, 7.711, 10.176], [-0.118, 0.658, 10.146], [-3.059, 10.888, 10.259], [-0.28, 6.58, 10.697], [-1.094, 10.72, 12.234], [0.52, 2.402, 12.284], [-4.464, 5.75, 12.304], [-6.774, 4.41, 12.329], [-2.128, 7.058, 12.336], [-4.788, 11.712, 12.342], [-0.798, 4.731, 12.375], [1.54, 6.063, 12.373], [-3.105, 3.408, 12.392], [0.214, 8.385, 12.412], [-3.47, 9.361, 12.418], [-1.809, 1.078, 12.401], [-5.806, 8.069, 12.387], [-4.946, 3.916, 14.152], [-2.913, 11.224, 14.163], [-6.301, 6.233, 14.168], [0.048, 0.576, 14.169], [-1.618, 8.887, 14.17], [-2.635, 5.241, 14.168], [1.008, 4.232, 14.176], [2.035, 7.878, 14.186], [-1.274, 2.887, 14.202], [-0.308, 6.554, 14.234], [0.684, 10.225, 14.208], [-3.976, 7.553, 14.198], [-5.266, 9.886, 14.217], [-4.773, 11.709, 16.127], [-1.788, 1.076, 16.126], [0.199, 8.39, 16.145], [-1.129, 10.718, 16.126], [-6.773, 4.402, 16.106], [0.536, 2.405, 16.132], [-0.797, 4.731, 16.145], [-3.121, 3.407, 16.125], [-4.454, 5.729, 16.13], [-5.78, 8.055, 16.123], [1.529, 6.063, 16.136], [-2.125, 7.059, 16.136], [-3.45, 9.386, 16.133], [0.044, 0.574, 18.069], [-1.292, 2.895, 18.07], [0.706, 10.217, 18.066], [-4.958, 3.901, 18.07], [-6.281, 6.228, 18.069], [1.046, 4.232, 18.071], [-0.289, 6.562, 18.073], [-2.631, 5.232, 18.06], [-3.964, 7.565, 18.075], [-5.276, 9.882, 18.07], [2.046, 7.888, 18.069], [-1.629, 8.891, 18.071], [-2.962, 11.221, 18.068], [-4.776, 11.707, 20.032], [-1.785, 1.073, 20.007], [0.203, 8.386, 20.003], [-1.129, 10.715, 20.006], [-6.773, 4.4, 20.016], [0.538, 2.408, 20.014], [-0.791, 4.733, 19.99], [-3.121, 3.401, 19.998], [-4.45, 5.734, 20.002], [-5.775, 8.061, 20.026], [1.538, 6.062, 20.015], [-2.123, 7.061, 19.995], [-3.454, 9.39, 20.022]]}}, {"contact_face": "(110)", "contact_strains_percent": [1.7, -0.6], "area_angstrom2": 74.6, "formula": "As37In32Pt34V32", "electron_barrier_eV": -0.28, "hole_barrier_eV": 0.53, "interface_energy_J_per_m2": 1.21, "rough_electron_barriers_at_the_semiconductors_upper_and_lower_faces_from_the_field_in_its_middle_eV": [-0.38, -0.19], "k_mesh": [4, 4, 1], "largest_force_eV_per_angstrom": 0.047, "relaxation_settled": true, "thickest_mixed_layer_angstrom": 0.9, "contact_atoms": 66, "contact_atoms_over_3.6_angstrom_from_the_semiconductors": 36, "structure_from_the_learned_potential": {"lattice_angstrom": [[8.638, 0.0, 0.0], [0.0, 8.638, 0.0], [2.48, -2.985, 38.31]], "species": ["V", "V", "V", "V", "Pt", "Pt", "Pt", "Pt", "Pt", "V", "As", "As", "V", "Pt", "Pt", "Pt", "V", "Pt", "As", "As", "In", "In", "In", "In", "As", "As", "As", "As", "In", "In", "In", "In", "As", "As", "As", "As", "In", "In", "In", "In", "As", "As", "As", "As", "In", "In", "In", "In", "As", "As", "As", "As", "In", "In", "In", "In", "As", "As", "As", "As", "In", "In", "In", "In", "As", "As", "As", "As", "In", "In", "In", "In", "As", "As", "As", "As", "In", "In", "In", "In", "As", "As", "As", "As", "As", "Pt", "Pt", "Pt", "Pt", "Pt", "V", "V", "V", "V", "V", "Pt", "Pt", "Pt", "V", "V", "Pt", "Pt", "V", "V", "V", "V", "V", "V", "V", "V", "Pt", "Pt", "Pt", "Pt", "Pt", "V", "V", "V", "V", "V", "Pt", "Pt", "Pt", "Pt", "Pt", "V", "V", "V", "V", "V", "Pt", "Pt", "Pt", "Pt", "Pt"], "cartesian_positions_angstrom": [[4.861, 7.661, -15.863], [1.383, 6.007, -15.861], [8.248, 0.931, -15.871], [6.501, 4.233, -15.808], [0.46, 3.438, -15.821], [5.617, 1.674, -15.805], [3.979, 5.123, -15.776], [2.229, 8.568, -15.782], [7.476, 6.932, -15.753], [3.024, 2.554, -15.77], [3.972, 0.679, -14.114], [0.433, 8.057, -14.063], [1.41, 1.78, -14.062], [5.817, 5.915, -13.97], [2.174, 4.333, -13.961], [7.297, 2.616, -13.953], [4.55, 3.142, -13.82], [8.622, 5.852, -13.201], [4.037, 5.218, -12.53], [0.29, 3.489, -12.434], [6.067, 2.272, -11.531], [2.863, 2.343, -11.498], [6.717, 6.415, -11.406], [1.819, 6.327, -11.298], [2.18, 0.048, -10.118], [6.459, 0.046, -10.076], [6.452, 4.3, -9.821], [2.164, 4.237, -9.708], [0.008, 0.036, -8.517], [4.309, 8.61, -8.485], [8.589, 4.267, -8.292], [4.344, 4.351, -8.267], [4.323, 6.536, -6.847], [4.319, 2.11, -6.884], [0.003, 6.521, -6.914], [-0.005, 2.091, -6.851], [6.478, 2.16, -5.344], [6.478, 6.478, -5.344], [2.16, 2.16, -5.344], [2.16, 6.478, -5.344], [6.478, 4.319, -3.818], [6.478, 0.0, -3.818], [2.16, 4.319, -3.818], [2.16, 0.0, -3.818], [0.0, 0.0, -2.29], [0.0, 4.319, -2.29], [4.319, 0.0, -2.29], [4.319, 4.319, -2.29], [0.0, 2.16, -0.764], [0.0, 6.478, -0.764], [4.319, 2.16, -0.764], [4.319, 6.478, -0.764], [2.16, 6.478, 0.764], [2.16, 2.16, 0.764], [6.478, 6.478, 0.764], [6.478, 2.16, 0.764], [2.16, 0.0, 2.29], [2.16, 4.319, 2.29], [6.478, 0.0, 2.29], [6.478, 4.319, 2.29], [4.319, 4.319, 3.818], [4.319, 0.0, 3.818], [0.0, 4.319, 3.818], [0.0, 0.0, 3.818], [4.319, 6.478, 5.344], [4.319, 2.16, 5.344], [0.0, 6.478, 5.344], [0.0, 2.16, 5.344], [6.478, 2.165, 6.881], [6.479, 6.486, 6.892], [2.159, 2.169, 6.857], [2.159, 6.48, 6.83], [5.98, 0.018, 8.392], [6.96, 4.312, 8.408], [2.064, 4.346, 8.43], [2.241, 8.618, 8.429], [8.384, 8.637, 9.193], [4.55, 4.334, 9.215], [0.819, 4.429, 10.825], [3.352, 8.529, 10.872], [6.433, 2.151, 11.428], [8.244, 7.051, 11.458], [4.627, 5.917, 11.463], [0.554, 1.412, 11.465], [3.678, 2.912, 11.468], [1.287, 8.168, 12.985], [2.948, 4.785, 12.986], [8.136, 3.098, 13.007], [4.73, 1.222, 13.012], [6.438, 6.476, 13.048], [7.369, 0.434, 13.122], [5.509, 3.88, 13.125], [2.119, 2.159, 13.215], [0.408, 5.605, 13.282], [3.843, 7.349, 13.298], [6.434, 2.156, 14.929], [1.278, 3.85, 14.936], [2.951, 0.463, 14.943], [0.335, 1.272, 14.958], [3.888, 3.034, 14.965], [8.155, 7.349, 14.957], [4.718, 5.595, 14.956], [5.562, 8.198, 14.97], [7.298, 4.747, 14.966], [2.109, 6.473, 14.982], [2.107, 2.157, 16.863], [5.571, 3.873, 16.843], [3.833, 7.331, 16.841], [0.394, 5.618, 16.842], [7.29, 0.43, 16.838], [8.162, 3.027, 16.844], [2.977, 4.741, 16.849], [1.248, 8.209, 16.856], [6.434, 6.474, 16.855], [4.71, 1.284, 16.85], [3.844, 3.025, 18.746], [7.287, 4.736, 18.746], [5.569, 8.197, 18.768], [2.106, 6.478, 18.738], [0.395, 1.302, 18.731], [1.248, 3.893, 18.737], [4.704, 5.612, 18.723], [2.978, 0.434, 18.739], [8.154, 7.329, 18.732], [6.446, 2.151, 18.74], [5.586, 3.869, 20.642], [0.378, 5.592, 20.664], [7.274, 0.416, 20.634], [3.829, 7.347, 20.641], [2.124, 2.192, 20.633], [2.998, 4.758, 20.622], [6.428, 6.433, 20.619], [4.696, 1.33, 20.634], [1.208, 8.23, 20.617], [8.195, 3.005, 20.654]]}, "structure_relaxed_in_r2scan": {"lattice_angstrom": [[8.638, 0.0, 0.0], [0.0, 8.638, 0.0], [2.483, -2.971, 38.362]], "species": ["V", "V", "V", "V", "Pt", "Pt", "Pt", "Pt", "Pt", "V", "As", "As", "V", "Pt", "Pt", "Pt", "V", "Pt", "As", "As", "In", "In", "In", "In", "As", "As", "As", "As", "In", "In", "In", "In", "As", "As", "As", "As", "In", "In", "In", "In", "As", "As", "As", "As", "In", "In", "In", "In", "As", "As", "As", "As", "In", "In", "In", "In", "As", "As", "As", "As", "In", "In", "In", "In", "As", "As", "As", "As", "In", "In", "In", "In", "As", "As", "As", "As", "In", "In", "In", "In", "As", "As", "As", "As", "As", "Pt", "Pt", "Pt", "Pt", "Pt", "V", "V", "V", "V", "V", "Pt", "Pt", "Pt", "V", "V", "Pt", "Pt", "V", "V", "V", "V", "V", "V", "V", "V", "Pt", "Pt", "Pt", "Pt", "Pt", "V", "V", "V", "V", "V", "Pt", "Pt", "Pt", "Pt", "Pt", "V", "V", "V", "V", "V", "Pt", "Pt", "Pt", "Pt", "Pt"], "cartesian_positions_angstrom": [[4.867, 7.61, -15.887], [1.396, 6.002, -15.899], [8.22, 0.909, -15.911], [6.504, 4.207, -15.862], [0.472, 3.376, -15.897], [5.611, 1.667, -15.893], [3.978, 5.102, -15.852], [2.215, 8.569, -15.854], [7.481, 6.899, -15.848], [3.034, 2.526, -15.805], [4.078, 0.596, -14.167], [0.415, 8.094, -14.107], [1.521, 1.806, -14.094], [5.809, 5.887, -14.04], [2.153, 4.374, -14.024], [7.284, 2.59, -14.026], [4.452, 3.006, -13.797], [8.643, 5.886, -13.263], [4.052, 5.186, -12.586], [0.256, 3.499, -12.496], [6.072, 2.317, -11.564], [2.798, 2.367, -11.462], [6.703, 6.441, -11.472], [1.866, 6.363, -11.37], [2.17, 0.055, -10.092], [6.457, 0.071, -10.088], [6.464, 4.335, -9.838], [2.171, 4.302, -9.713], [-0.008, 0.027, -8.518], [4.315, 8.62, -8.494], [8.592, 4.269, -8.305], [4.357, 4.376, -8.276], [4.325, 6.555, -6.837], [4.319, 2.126, -6.882], [-0.0, 6.517, -6.9], [-0.006, 2.092, -6.85], [6.478, 2.16, -5.344], [6.478, 6.478, -5.344], [2.16, 2.16, -5.344], [2.16, 6.478, -5.344], [6.478, 4.319, -3.818], [6.478, 0.0, -3.818], [2.16, 4.319, -3.818], [2.16, 0.0, -3.818], [0.0, 0.0, -2.29], [0.0, 4.319, -2.29], [4.319, 0.0, -2.29], [4.319, 4.319, -2.29], [0.0, 2.16, -0.764], [0.0, 6.478, -0.764], [4.319, 2.16, -0.764], [4.319, 6.478, -0.764], [2.16, 6.478, 0.764], [2.16, 2.16, 0.764], [6.478, 6.478, 0.764], [6.478, 2.16, 0.764], [2.16, 0.0, 2.29], [2.16, 4.319, 2.29], [6.478, 0.0, 2.29], [6.478, 4.319, 2.29], [4.319, 4.319, 3.818], [4.319, 0.0, 3.818], [0.0, 4.319, 3.818], [0.0, 0.0, 3.818], [4.319, 6.478, 5.344], [4.319, 2.16, 5.344], [0.0, 6.478, 5.344], [0.0, 2.16, 5.344], [6.478, 2.159, 6.898], [6.478, 6.48, 6.91], [2.158, 2.16, 6.871], [2.159, 6.474, 6.847], [5.962, 0.011, 8.406], [6.972, 4.308, 8.418], [2.084, 4.336, 8.442], [2.213, 8.617, 8.44], [8.358, 8.631, 9.266], [4.572, 4.325, 9.282], [0.866, 4.43, 10.857], [3.358, 8.527, 10.878], [6.433, 2.149, 11.415], [8.258, 6.997, 11.464], [4.62, 5.962, 11.468], [0.57, 1.42, 11.476], [3.664, 2.9, 11.486], [1.259, 8.154, 13.036], [2.974, 4.805, 13.032], [8.114, 3.067, 13.072], [4.75, 1.252, 13.082], [6.437, 6.482, 13.095], [7.316, 0.423, 13.159], [5.562, 3.896, 13.16], [2.114, 2.158, 13.227], [0.411, 5.578, 13.294], [3.819, 7.376, 13.3], [6.438, 2.153, 14.979], [1.278, 3.846, 14.951], [2.951, 0.47, 14.961], [0.344, 1.275, 14.961], [3.887, 3.04, 14.944], [8.146, 7.37, 14.986], [4.727, 5.581, 14.983], [5.582, 8.21, 14.958], [7.289, 4.743, 14.951], [2.116, 6.475, 14.974], [2.109, 2.154, 16.879], [5.575, 3.883, 16.875], [3.831, 7.336, 16.856], [0.401, 5.623, 16.863], [7.301, 0.432, 16.872], [8.163, 3.035, 16.859], [2.975, 4.745, 16.855], [1.252, 8.199, 16.863], [6.433, 6.478, 16.87], [4.712, 1.287, 16.867], [3.838, 3.016, 18.754], [7.299, 4.751, 18.752], [5.555, 8.197, 18.762], [2.116, 6.476, 18.733], [0.399, 1.302, 18.734], [1.253, 3.889, 18.738], [4.705, 5.604, 18.719], [2.975, 0.437, 18.739], [8.151, 7.336, 18.731], [6.448, 2.16, 18.74], [5.589, 3.873, 20.66], [0.368, 5.58, 20.681], [7.314, 0.442, 20.642], [3.813, 7.336, 20.638], [2.146, 2.201, 20.647], [3.004, 4.764, 20.608], [6.404, 6.464, 20.604], [4.701, 1.313, 20.628], [1.216, 8.217, 20.6], [8.203, 2.996, 20.638]]}}], "notes_on_the_results": {"notes": ["in cell 4 the two interfaces together are rich in the semiconductor's anions, as the search could choose among a face's endings and add atoms; a real contact with fewer to draw on could have another barrier", "the chemical potentials given are in the middle of the range that the two crystals allow; the search could add or remove atoms at those, as if from a reservoir, and the interface energy includes what that gained; had the two crystals been their only source, with pure elements left over, the same cells would give about 1.5 J/m², or less if those elements reacted in turn", "at electron barriers under 0.11 eV the Fermi level is inside r²SCAN's own conduction band, whose electrons may hold the barrier up"]}, "run_times": ["structure search with the learned potential PET-MAD, 4 runs (62 to 180 atoms): 459 to 1,450 s each on 16 vCPUs (AMD EPYC).", "r²SCAN relaxation in our DFT code (180 atoms): 156 s on 60 vCPUs (AMD EPYC).", "r²SCAN single point in our DFT code (180 atoms): 1,187 s on 60 vCPUs (AMD EPYC).", "r²SCAN relaxation in our DFT code, 3 runs (62 to 171 atoms): 60 to 367 s each on 16 vCPUs (AMD EPYC, Intel Xeon).", "r²SCAN single point in our DFT code (62 atoms): 51 s on 16 vCPUs (AMD EPYC).", "r²SCAN single point in our DFT code, 2 runs (135 to 171 atoms): 216 to 325 s each on 60 vCPUs (AMD EPYC)."]}